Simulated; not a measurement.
{"film": "Co", "face": "Co(0001)", "precursor": "Co(acac)2", "co_reactants": ["Zn(C2H5)2"], "abbreviations": {"Hacac": "acetylacetone (enol), C5H8O2", "acac": "acetylacetonate, C5H7O2"}, "about": "A calculated cycle of thermal atomic layer deposition (ALD), in growth on one face of the film itself, so it says nothing of nucleation on another material. Its values are calculated, and use a measurement only where they say so. The precursor and the process may never have been tried, and volatility wasn't calculated. * marks an adsorbed species, (g) a gas and (s) a solid. Formulas show which atoms are joined, and no multiple bonds.", "caveat": "In rev-vdW-DF2's tests of this slab with Cl, CO and an adatom, a finer k-mesh than the energies' moved an energy of adsorption by up to 0.02 eV (1.2%), a wider cell (where the site was the same) by 0.01 eV (0.7%), and more held layers by 0.02 eV (0.9%), where the percentages are of those energies' mean size. r²SCAN+rVV10 makes the clean slab a stronger magnet than rev-vdW-DF2 does (1.80 μB an atom against 1.67), and can stand apart on it: counted from CH₄ and H₂, it puts a C atom 0.67 eV higher, against at most 0.13 on the pure metals without spin.", "series": ["Thermal ALD on Co(0001) with Zn(C2H5)2, in which the metal's precursor changes", "Thermal ALD on Co(0001) from Co(acac)2, in which the co-reactant changes", "Thermal ALD from Co(acac)2 and Zn(C2H5)2, in which the film or its face changes"], "conditions": "Co(acac)2 at 10 Pa for 2 s, then Zn(C2H5)2 at 100 Pa for 10 s, each followed by 5 s in vacuum.", "method": {"slab": "The slab was cut from the crystal at rev-vdW-DF2's lattice (a = 2.478, c = 4.003 Å), and is 6.0 Å thick, with its lowest 50% of atoms held. It's a magnet in rev-vdW-DF2, with up to 1.7 μB on an atom, and the learned potentials that proposed its structures take no spin.", "dft": "Plane-wave PAW DFT in our DFT code. Each adsorbed fragment and each step was calculated alone on a slab about 11 to 14 Å wide. Learned potentials proposed poses and paths, and rev-vdW-DF2 gave the structures and the adsorbates' harmonic vibrations. r²SCAN+rVV10, optB88-vdW and RPBE are single points on those. optB88-vdW is close kin to rev-vdW-DF2, so their agreement shows little. RPBE has no dispersion, and can leave a molecule unbound on those structures, which acts as a false barrier to its landing, so its kinetics means little for bulky precursors.", "network": "The steps were listed by rule: the loss of each ligand, the scissions of small fragments, chosen transfers of H and of ligands, and the ways to volatile products. A step outside that list may be faster. A metal complex or silane that any of our cycles doses is taken only in the pose in which it lands, even where a step makes it on the face. Some have a form that is lower by 0.2 to about 2 eV, so such a step can be far too slow. A larger ligand breaks down only by the one or two routes that a rough search with the learned potential PET-MAD found easiest, and takes H in one order. That choice matters: for one Ru precursor, adding other cycles' carbon fragments cut the growth 7 to 600 times, and the precursor's own deposition thousands of times. The co-reactant by itself runs on all this cycle's steps, which depend on the precursor's ligands, so its own deposit, and whether growth counts as self-limited, can differ greatly between cycles on one face.", "rates": "Harmonic transition-state theory, on the adsorbates' own modes less a saddle's lowest, with those under 50 cm⁻¹ raised to that, and ideal gases with their full entropy. There's no tunnelling, and equivalent paths count once. Diffusion and a molecule's landing in its adsorbed state are assumed to have no barrier. An atom joins or leaves a solid, with no barrier, as a bare adatom. On a flat face a lone one usually lies well above the solid, so the last ligand may leave more easily at a real step or island. A metal atom can also do so with one of the face's O, as at a kink, and in a further run with one halogen. Either can give etching, which may or may not be real. Where DFT's layers of a compound film's own elements, or of Al or Zn, gather into islands, atoms also pass straight between those and the solids, which can speed etching as well as growth, though a step's values are a lone adatom's. Other atoms first have to leave theirs.", "simulation": "Our own mean-field rate equations, with 15 sites a nm² and nothing fitted to measurements, ran from the clean face for up to 100 cycles. Residues can go on building up for thousands, so even a growth that isn't marked as still changing may later fall, or stop. By-products never return, one with a metal, Si or B but no C or H leaves no faster than its vapour pressure in that functional allows (where it isn't also a reactant, and the calculated solids and 100 Pa of O2 can make it up; RPBE's is often many powers of ten above the others', and can give false etching), and the face keeps its structure. In a cycle, residues stay on top and block the face, and a solid that their chemical potentials favour is only noted. The precursor was also run by itself, on the steps that all its cycles on this face share, and once more with its metal's carbides, nitrides, oxides and phosphides free to grow and one atomic layer of the film within reach. Any carbon of its own can also become graphite, with no barrier, in a third such run, and in no other. In those three its own O, and its N except on a nitride, are crowded as its other fragments are. No other solid has a surface of its own, so the model can miss the growth of an oxide that ends a real window. The cycles ended sooner only where they repeated exactly, or were very slow to integrate. Any others are marked as still changing if their deposit varied by over 5% plus 0.005 atoms a nm² in the last 30, unless they swing. A swing's mean can depend on the time steps. Bare foreign adatoms that are under 1e-20 a site name no solid, unless the face also holds islands of them, or bare carbon chains.", "crowding": "A fragment's binding weakens as in DFT's layers of it, or of one with the same two or more atoms other than H, and steeply beyond the densest, which a small cell can make too sharp for a large ligand. Any other, and NH3, is raised by the layer's spreading pressure times its van der Waals footprint, and if it's volatile by at most its binding. Any attraction in DFT's layers is left out, unless single atoms gather into islands. A gas with a calculated vapour pressure counts as volatile above 1e-4 Pa, a sharp switch that can itself start or stop the growth. Only this cycle's own layers lend their curves, so another cycle on this face may crowd the same fragment differently. A molecule that may lie on top of the layer takes almost no room, so one that evaporates slowly can pile up past a layer. A metal complex's saddle is raised as its reactants are, and any other by the mean of its two sides. There are no hydrogen bonds between unlike species, so NH3 and H2O are hindered too much. In 5678 of our rev-vdW-DF2 calculations of a fragment or a saddle in a layer of another, made after this rule was chosen, the mean rise was 0.52 eV, and 0.80 eV by this rule, whose mean error was 0.50 eV (77% of the rises' mean size). 40% of those layers were of O, CO, Cl or F, and 75% on pure metals. A full layer can jam, since a step's products need their whole size in it, which can give a false lack of growth. Growth can be very sensitive to those sizes: making one residue 7% smaller cut one cycle's a hundredfold, and giving fragments that differ only in H their own sizes, in place of one, moved some onsets by over 200 K, in several functionals alike. The model also assumes that H crowds only H, that bare metal atoms crowd only each other, that a co-reactant's own O, N, halogen, Si, B, Al or Zn species crowd only each other (but for O beside a halide or oxide precursor), and that all the rest crowd each other. In DFT's layers those groups do crowd each other. The assumption stands in for a real layer's defects and for reactions on top of it, so the groups' amounts can add up to more than a real face holds. One further run has a single group. Where a layer was calculated in two cells, and its lone fragment binds more strongly in the wider one than in the narrower, that gain is left out, as is any smaller repulsion."}, "checks_against_measurements": ["This model missed our pass mark against published processes (70% of each outcome right, and temperatures within 50 K, better than guessing their median and 75% in order). So did an earlier version, whose cases guided its changes. It ran at its own doses, on flat faces, and is fitted to no case, but wasn't built blind to any. Growth counted, self-limited or not, at any temperature that the paper tried, unless one foreign solid stayed favoured. The figures are rev-vdW-DF2's. Its new cases are too few for a pass. Of 6 processes that grew the metal, it grew it in 3, but all of those are just old cases with one more dose. In 6 that grew an oxide or a nitride, it grew no metal, but nothing else either. For 7 precursors, its temperatures of decomposition were a mean 219 K from the published ones (42% of the absolute temperature; +162 K with its sign), or 120 K (23%; +40 K) if their carbon can become graphite, against 85 K for guessing their median. Many of the published ones are only upper bounds, and one is disputed. On the old cases, which are no test of the changes, it grew the metal in 19 of the 24 that did (RPBE in 4, and rev-vdW-DF2 in 2 if every adsorbate crowds every other), and wrongly in 3 of the 11 that didn't. It was off by 78 K (16%; +58 K) in 18 lowest reported temperatures of growth, against 47 K for guessing, and by 267 K (50%; +255 K) in 8 of decomposition, or 126 K (24%; +37 K) with graphite, against 86 K. Temperatures outside 50 to 650 °C count as those ends, and without graphite 9 of the 15 precursors didn't decompose below 650 °C. Most of the processes that grew the metal burn the ligands of Ru, Rh or Ir, and none confirms the model's growth from a chloride, or of a silicide or an aluminide.", "The model also missed our pass mark on published processes for Co, Cu, Ni, Pt, W and four nitrides, with no silicide or aluminide among them. They were listed beforehand, but the model was then changed after runs on closely related cycles, and a few weren't calculated. In rev-vdW-DF2 it grew the metal in 13 of 15 that did (7 if every adsorbate crowds every other, and 4 in RPBE), though two of those were only a Cu precursor's own decomposition. The count stayed at 13 until more of nitrogen's steps were added, which made it 14, but that came after these results had been seen, so the gain is no test. It grew the metal in just 2 of 12 more that had been set aside as poorer tests. It grew a conducting nitride in 2 of 10 that did, and only from 450 °C. Of 28 that gave an oxide, another nitride or nothing, it wrongly grew the conductor in 11 (4 with that crowding), and nothing in 14. With O₂ or O₃ as the only co-reactant, all 12 processes of Co, Cu, Ni and W really gave oxides, but it gave the metal in 7. It was off by a mean 122 K (23% of the absolute temperature; +89 K with its sign) in 11 lowest reported temperatures of growth, most of all on the nitrides, against 79 K for guessing their median. In 11 temperatures of decomposition, many only bounds and none on Cu or Ni, it was off by 264 K (51%; +264 K), or 135 K (26%; +84 K) with graphite, against 66 K. Those figures count as 650 °C the 2 that didn't grow below that, and the 7 that didn't decompose (1 with graphite).", "Against the tabulated enthalpies of 26 whole reactions of 12 precursors (halides, carbonyls and RuO₄), for each molecule of precursor, the mean absolute error was 1.57 eV (47% of the mean size) in rev-vdW-DF2, 1.59 (47%) in r²SCAN+rVV10, 1.94 (57%) in optB88-vdW and 1.76 (52%) in RPBE. Every one was too far uphill in every method, so the methods' spread doesn't show this error. VASP repeated three of them in all but RPBE, and was a further 0.05 to 0.36 eV uphill (2% to 13% of the error). In rev-vdW-DF2, 93 differences between them of over 0.3 eV (5.1 on average) were 15% off, and 95% had the right sign. So rev-vdW-DF2 missed our pass mark (0.5 eV and 15%). For 3 that burn two precursors' ligands, the mean absolute error was 5.53 eV (8.9% of the mean size) in rev-vdW-DF2, 4.46 (7.1%) in r²SCAN+rVV10, 5.67 (9.1%) in optB88-vdW and 4.88 (7.8%) in RPBE. So rev-vdW-DF2 missed our pass mark (the same).", "Against 15 barriers of small molecules on Ru, Rh, Ir and NiAl, derived from measurements (three are those of functionals that match molecular beams, one of them RPBE), the mean absolute error was 0.41 eV (46% of the mean size) in rev-vdW-DF2, 0.50 (55%) in r²SCAN+rVV10, 0.35 (39%) in optB88-vdW and 0.16 (18%) in RPBE. On average rev-vdW-DF2 put the 7 from the gas 0.56 eV (77%) too low, the 5 splittings on the surface 0.29 eV (31%) too low and the 3 recombinations 0.28 eV (22%) too high. In rev-vdW-DF2, 29 differences between them of over 0.2 eV (0.87 on average) were 58% off, and 86% had the right sign. So rev-vdW-DF2 missed our pass mark (0.2 eV and 25%, with differences under 50% off and 85% right in sign). RPBE met it. Trends between faces are barely tested. No measured case had a halogen, a precursor or a large ligand, or was on Mo or a silicide.", "Against 9 binding energies of H, O and small molecules on Ru, Rh and Ir, derived from measurements, the mean absolute error was 0.33 eV (29% of the mean size) in rev-vdW-DF2, 0.49 (43%) in r²SCAN+rVV10, 0.33 (29%) in optB88-vdW and 0.29 (25%) in RPBE. In rev-vdW-DF2, all of them were too strong. RPBE's error is mostly that of NH₃ and two alkanes, which it binds too weakly or not at all. In rev-vdW-DF2, 7 differences between them of over 0.2 eV (0.61 on average) were 25% off, and 100% had the right sign. So rev-vdW-DF2 missed our pass mark (0.2 eV and 25%, with differences under 50% off and 85% right in sign). Trends between faces are barely tested. No measured case had a halogen, a precursor or a large ligand, or was on Mo or a compound."], "this_network": {"fragments": 63, "steps": {"with a saddle": 80, "with no saddle on their lowest proposed path": 4, "with an estimated top": 4, "dropped, since a fragment of theirs falls apart by itself": 1}, "layers": 13}, "how_steps_are_given": "Each functional's list is the reaction energy and the barrier (electronic, in eV), and log10 of the rate constant per second at 200, 300 and 400 °C. All are for the bare face, and count from reactants that lie apart, so crowding changes them. A rate is the constant times each reactant's coverage, and a landing's is for one site at its dose's pressure. The bonds and the prefactor are rev-vdW-DF2's, and the prefactor goes with the electronic barrier at 300 °C. The lists of fastest steps rank only scissions, chosen transfers and desorption, and not additions or most other reverse steps, which may be faster.", "cycle": {"simulation": "rev-vdW-DF2's at 400 °C", "outcome": "no growth of Co, with solid C favoured", "route": "A closed route for one unit of film, which doesn't run at any useful rate. It's pieced together from the commonest steps in any of that simulation's cycles, with a preference for taking up a co-reactant and for ordinary by-products.", "net": {"reaction": "Co(acac)2(g) + 4 Zn(C2H5)2(g) → Co(s) + 4 Zn(g) + 2 CH3CCH(g) + 8 C2H4(g) + 4 CO(g) + 7 H2(g)", "electronic energy, and free energy at 200, 300 and 400 °C with each gas at 1 bar, in eV": {"rev-vdW-DF2": [17.56, 2.41, -0.29, -2.98], "r²SCAN+rVV10": [21.27, 6.13, 3.43, 0.74], "optB88-vdW": [17.02, 1.87, -0.83, -3.52], "RPBE": [14.99, -0.16, -2.86, -5.54]}, "agreement": "The functionals disagree on the sign at 300 °C, where they differ by up to 6.29 eV, or 340% of its mean size.", "by_other_methods": {"about": "Enthalpy at 298 K, partly from measurement. The gases and the solid's free atoms are in each method, in Gaussians, with rev-vdW-DF2's vibrations. The atoms condense by their elements' measured enthalpies of sublimation (CRC Handbook, 2000), and a compound forms from its elements in rev-vdW-DF2. It has no spin–orbit coupling, whose lowering of a heavy atom would put deposition further downhill. No rate or simulation uses it. Against the tabulated enthalpies of 12 reductions of gaseous halides and oxides by H₂, the mean absolute error was 0.46 eV (20% of the mean size) in ωB97M-V, 0.55 (23%) in ωB97M(2) and 0.35 (15%) in CCSD(T). So ωB97M-V missed our pass mark (0.5 eV and 15%). On the 26 reactions by which the slabs' methods were checked, the mean absolute error was 0.72 eV (21% of the mean size) in ωB97M-V, 0.85 (25%) in ωB97M(2) and 0.32 (9.4%) in CCSD(T). On the 3 that burn ligands, the mean absolute error was 1.68 eV (2.7% of the mean size) in ωB97M-V, 1.68 (2.7%) in ωB97M(2) and 0.32 (2.1%) in CCSD(T) (on the 1 that gave a value). No scored case had Rh or Ir. The double hybrid ωB97M(2) can break down on Ni and Co complexes: it gives 4.0 eV for Ni(CO)4 → Ni + 4 CO, over twice CCSD(T)'s 1.9. No scored case had Co.", "enthalpy_at_25_°C_eV": {"ωB97M-V": 15.48, "ωB97M(2)": 15.85}}}, "doses": [{"dose": "Co(acac)2", "sum": "Co(acac)2(g) → Co(s) + 4 CO(g) + 7 H2(g) + 6 C*", "steps": [{"step": "Co(acac)2(g) → Co(acac)2*", "rev-vdW-DF2": [-2.58, 0.0, 3.7, 3.7, 3.6], "r²SCAN+rVV10": [-2.63, 0.0, 3.7, 3.7, 3.6], "optB88-vdW": [-2.51, 0.0, 3.7, 3.7, 3.6], "RPBE": [1.26, 1.26, -17.5, -15.1, -13.5]}, {"step": "Co(acac)2* → Co(CH3C(O)CHC(CH2)O)(acac)* + H*", "rev-vdW-DF2": [-0.37, 0.32, 10.5, 10.9, 11.2], "r²SCAN+rVV10": [-0.37, 0.38, 9.9, 10.4, 10.7], "optB88-vdW": [-0.29, 0.43, 9.4, 10.0, 10.4], "RPBE": [-0.11, 0.6, 7.6, 8.5, 9.1], "bonds_at_the_saddle": "C–H 1.46 Å", "log10_prefactor": 13.7}, {"step": "Co(CH3C(O)CHC(CH2)O)(acac)* → Co(acac)* + CH3C(O)CHC(CH2)O*", "note": "Its lowest proposed path only rose, with no saddle, so the barrier is a lower bound for that path.", "rev-vdW-DF2": [0.42, 0.75, 6.0, 7.2, 8.1], "r²SCAN+rVV10": [0.27, 0.29, 10.9, 11.3, 11.6], "optB88-vdW": [0.57, 0.84, 5.0, 6.5, 7.5], "RPBE": [0.26, 0.73, 6.1, 7.4, 8.2], "log10_prefactor": 13.8}, {"step": "Co(acac)* → Co(CH3C(O)CHC(CH2)O)* + H*", "rev-vdW-DF2": [-0.4, 0.44, 9.1, 9.8, 10.3], "r²SCAN+rVV10": [-0.47, 0.38, 9.8, 10.4, 10.8], "optB88-vdW": [-0.26, 0.45, 9.0, 9.7, 10.2], "RPBE": [-0.11, 0.32, 10.4, 10.9, 11.2], "bonds_at_the_saddle": "C–H 1.44 Å", "log10_prefactor": 13.7}, {"step": "Co(CH3C(O)CHC(CH2)O)* → Co* + CH3C(O)CHC(CH2)O*", "rev-vdW-DF2": [0.38, 0.68, 4.9, 6.2, 7.1], "r²SCAN+rVV10": [0.38, 0.38, 8.3, 9.0, 9.5], "optB88-vdW": [0.34, 0.62, 5.5, 6.7, 7.5], "RPBE": [0.35, 0.68, 4.8, 6.1, 7.0], "bonds_at_the_saddle": "Co–O 2.65 Å", "log10_prefactor": 12.1}, {"step": "CH3C(O)CHC(CH2)O* → CH2C(O)CHC(CH2)O* + H*", "times": "2", "rev-vdW-DF2": [-0.13, 0.78, 6.0, 7.2, 8.1], "r²SCAN+rVV10": [-0.29, 0.96, 4.1, 5.7, 6.8], "optB88-vdW": [-0.01, 0.84, 5.4, 6.7, 7.7], "RPBE": [0.14, 0.9, 4.7, 6.2, 7.2], "bonds_at_the_saddle": "C–H 1.51 Å", "log10_prefactor": 14.1}, {"step": "CH2C(O)CHC(CH2)O* → CH2C(O)CHC(CH)O* + H*", "times": "2", "rev-vdW-DF2": [0.21, 0.79, 6.2, 7.5, 8.4], "r²SCAN+rVV10": [0.13, 0.98, 4.2, 5.8, 7.0], "optB88-vdW": [0.27, 0.86, 5.5, 6.9, 7.8], "RPBE": [0.32, 0.91, 4.9, 6.4, 7.5], "bonds_at_the_saddle": "C–H 1.76 Å", "log10_prefactor": 14.5}, {"step": "CH2C(O)CHC(CH)O* → CH2C(O)CHC(C)O* + H*", "times": "2", "rev-vdW-DF2": [0.07, 0.61, 7.7, 8.7, 9.4], "r²SCAN+rVV10": [0.25, 0.79, 5.8, 7.1, 8.0], "optB88-vdW": [0.12, 0.66, 7.1, 8.2, 9.0], "RPBE": [0.15, 0.7, 6.7, 7.8, 8.7], "bonds_at_the_saddle": "C–H 1.65 Å", "log10_prefactor": 14.0}, {"step": "CH2C(O)CHC(C)O* → CC(O)CHCO* + CH2*", "times": "2", "rev-vdW-DF2": [0.73, 0.98, 3.9, 5.6, 6.8], "r²SCAN+rVV10": [1.36, 1.36, -0.2, 2.2, 3.9], "optB88-vdW": [0.77, 1.02, 3.5, 5.2, 6.5], "RPBE": [0.57, 1.0, 3.7, 5.4, 6.6], "bonds_at_the_saddle": "C–C 2.04 Å", "log10_prefactor": 14.2}, {"step": "CC(O)CHCO* → OCCHCO* + C*", "times": "2", "rev-vdW-DF2": [-0.1, 0.62, 6.8, 7.9, 8.6], "r²SCAN+rVV10": [0.21, 0.81, 4.8, 6.2, 7.2], "optB88-vdW": [-0.12, 0.62, 6.8, 7.9, 8.6], "RPBE": [0.04, 0.74, 5.5, 6.8, 7.7], "bonds_at_the_saddle": "C–C 1.92 Å", "log10_prefactor": 13.3}, {"step": "OCCHCO* → CHCO* + CO*", "times": "2", "rev-vdW-DF2": [-0.78, 0.45, 9.2, 10.0, 10.6], "r²SCAN+rVV10": [-0.72, 0.51, 8.6, 9.5, 10.1], "optB88-vdW": [-0.73, 0.47, 8.9, 9.8, 10.4], "RPBE": [-0.91, 0.27, 11.1, 11.5, 11.9], "bonds_at_the_saddle": "C–C 1.73 Å", "log10_prefactor": 13.9}, {"step": "CHCO* → CO* + CH*", "times": "2", "rev-vdW-DF2": [-0.47, 0.44, 8.9, 9.7, 10.2], "r²SCAN+rVV10": [-0.01, 0.66, 6.5, 7.7, 8.5], "optB88-vdW": [-0.53, 0.42, 9.1, 9.8, 10.3], "RPBE": [-0.51, 0.37, 9.6, 10.3, 10.7], "bonds_at_the_saddle": "C–C 1.76 Å", "log10_prefactor": 13.5}, {"step": "CO* → CO(g)", "times": "4", "rev-vdW-DF2": [1.79, 1.79, -2.8, 0.4, 2.6], "r²SCAN+rVV10": [1.69, 1.69, -1.8, 1.2, 3.3], "optB88-vdW": [1.71, 1.71, -2.0, 1.0, 3.2], "RPBE": [1.22, 1.22, 3.2, 5.3, 6.8], "log10_prefactor": 16.1}, {"step": "CH2* → CH* + H*", "times": "2", "rev-vdW-DF2": [-0.38, 0.19, 11.6, 11.9, 12.1], "r²SCAN+rVV10": [-0.24, 0.37, 9.7, 10.3, 10.7], "optB88-vdW": [-0.37, 0.22, 11.3, 11.6, 11.8], "RPBE": [-0.31, 0.25, 11.0, 11.4, 11.6], "bonds_at_the_saddle": "C–H 1.58 Å", "log10_prefactor": 13.5}, {"step": "CH* → C* + H*", "times": "4", "rev-vdW-DF2": [0.28, 1.03, 3.3, 5.1, 6.3], "r²SCAN+rVV10": [0.4, 1.22, 1.3, 3.4, 4.9], "optB88-vdW": [0.33, 1.09, 2.7, 4.5, 5.9], "RPBE": [0.44, 1.2, 1.6, 3.6, 5.1], "bonds_at_the_saddle": "C–H 1.66 Å", "log10_prefactor": 14.2}, {"step": "2 H* → H2*, with no saddle by assumption", "times": "7", "note": "Many starts of H2* fell apart as they relaxed on the learned potential PET-MAD, so the simulation lets it split and rejoin with no saddle, beside any path that has one. DFT didn't test that.", "reaction_energy_eV": {"rev-vdW-DF2": 0.81, "r²SCAN+rVV10": 0.94, "optB88-vdW": 0.78, "RPBE": 0.78}}, {"step": "H2* → H2(g)", "times": "7", "rev-vdW-DF2": [0.29, 0.29, 11.6, 12.0, 12.3], "r²SCAN+rVV10": [0.34, 0.34, 11.0, 11.6, 11.9], "optB88-vdW": [0.22, 0.22, 12.4, 12.7, 12.9], "RPBE": [0.02, 0.02, 13.0, 13.1, 13.1], "log10_prefactor": 14.6}, {"step": "Co* → Co(s)", "reaction_energy_eV": {"rev-vdW-DF2": -1.03, "r²SCAN+rVV10": -0.95, "optB88-vdW": -0.98, "RPBE": -0.94}}]}, {"dose": "Zn(C2H5)2", "sum": "4 Zn(C2H5)2(g) + 6 C* → 4 Zn(g) + 2 CH3CCH(g) + 8 C2H4(g)", "steps": [{"step": "Zn(C2H5)2(g) → Zn(C2H5)* + C2H5*", "times": "4", "note": "No minimum was found for Zn(C2H5)2*, whose pieces stand for it.", "rev-vdW-DF2": [-1.97, 0.0, 4.9, 4.8, 4.8], "r²SCAN+rVV10": [-2.35, 0.0, 4.9, 4.8, 4.8], "optB88-vdW": [-1.9, 0.0, 4.9, 4.8, 4.8], "RPBE": [-0.66, 0.0, 4.9, 4.8, 4.8]}, {"step": "Zn(C2H5)* → Zn* + C2H5*", "times": "4", "rev-vdW-DF2": [-0.06, 0.78, 4.0, 5.3, 6.3], "r²SCAN+rVV10": [-0.12, 0.82, 3.5, 5.0, 6.0], "optB88-vdW": [0.07, 0.82, 3.6, 5.0, 6.0], "RPBE": [0.64, 1.28, -1.4, 0.9, 2.5], "bonds_at_the_saddle": "Zn–C 2.17 Å", "log10_prefactor": 12.2}, {"step": "C2H5* → C2H4* + H*", "times": "8", "rev-vdW-DF2": [-0.35, 0.17, 11.8, 11.9, 12.1], "r²SCAN+rVV10": [-0.27, 0.26, 10.8, 11.2, 11.4], "optB88-vdW": [-0.32, 0.23, 11.2, 11.4, 11.6], "RPBE": [-0.24, 0.28, 10.7, 11.0, 11.3], "bonds_at_the_saddle": "C–H 1.47 Å", "log10_prefactor": 13.4}, {"step": "C2H4* → C2H4(g)", "times": "8", "rev-vdW-DF2": [1.15, 1.15, 4.5, 6.6, 8.0], "r²SCAN+rVV10": [1.33, 1.33, 2.7, 5.1, 6.7], "optB88-vdW": [1.04, 1.04, 5.7, 7.6, 8.9], "RPBE": [0.28, 0.28, 13.0, 13.1, 13.1], "log10_prefactor": 16.7}, {"step": "C* + H* → CH*", "times": "2", "rev-vdW-DF2": [-0.28, 0.75, 5.6, 7.0, 8.0], "r²SCAN+rVV10": [-0.4, 0.82, 4.9, 6.4, 7.5], "optB88-vdW": [-0.33, 0.76, 5.5, 7.0, 8.0], "RPBE": [-0.44, 0.75, 5.6, 7.0, 8.0], "bonds_at_the_saddle": "C–H 1.66 Å", "log10_prefactor": 13.7}, {"step": "2 C* → C2*", "times": "2", "rev-vdW-DF2": [-0.29, 1.16, 1.1, 3.2, 4.8], "r²SCAN+rVV10": [-1.29, 0.87, 4.3, 5.9, 7.0], "optB88-vdW": [-0.31, 1.18, 0.9, 3.1, 4.6], "RPBE": [-0.58, 1.06, 2.2, 4.2, 5.5], "bonds_at_the_saddle": "C–C 1.90 Å", "log10_prefactor": 13.5}, {"step": "C2* + CH* → CHCC*", "times": "2", "rev-vdW-DF2": [-0.15, 0.91, 3.1, 4.8, 6.0], "r²SCAN+rVV10": [-0.31, 0.83, 3.9, 5.5, 6.6], "optB88-vdW": [-0.1, 0.93, 2.9, 4.6, 5.9], "RPBE": [-0.17, 0.92, 3.0, 4.7, 5.9], "bonds_at_the_saddle": "C–C 2.19 Å", "log10_prefactor": 12.8}, {"step": "CHCC* + H* → CH2CC*", "times": "2", "rev-vdW-DF2": [-0.12, 0.74, 5.3, 6.7, 7.7], "r²SCAN+rVV10": [-0.09, 0.88, 3.7, 5.4, 6.6], "optB88-vdW": [-0.21, 0.71, 5.6, 6.9, 7.9], "RPBE": [-0.33, 0.67, 5.9, 7.2, 8.1], "bonds_at_the_saddle": "C–H 1.62 Å", "log10_prefactor": 13.2}, {"step": "CH2CC* + H* → CH3CC*", "times": "2", "rev-vdW-DF2": [-0.25, 0.47, 8.0, 8.9, 9.6], "r²SCAN+rVV10": [-0.26, 0.49, 7.8, 8.7, 9.4], "optB88-vdW": [-0.32, 0.49, 7.7, 8.7, 9.4], "RPBE": [-0.45, 0.48, 7.9, 8.8, 9.5], "bonds_at_the_saddle": "C–H 1.58 Å", "log10_prefactor": 13.1}, {"step": "CH3CC* + H* → CH3CCH*", "times": "2", "rev-vdW-DF2": [-0.22, 0.68, 6.5, 7.7, 8.6], "r²SCAN+rVV10": [-0.29, 0.84, 4.7, 6.3, 7.4], "optB88-vdW": [-0.24, 0.69, 6.3, 7.6, 8.5], "RPBE": [-0.27, 0.72, 6.0, 7.4, 8.3], "bonds_at_the_saddle": "C–H 1.68 Å", "log10_prefactor": 13.7}, {"step": "CH3CCH* → CH3CCH(g)", "times": "2", "rev-vdW-DF2": [2.81, 2.81, -12.2, -7.0, -3.5], "r²SCAN+rVV10": [2.99, 2.99, -14.1, -8.6, -4.8], "optB88-vdW": [2.65, 2.65, -10.5, -5.7, -2.3], "RPBE": [1.75, 1.75, -0.9, 2.3, 4.4], "log10_prefactor": 17.7}, {"step": "Zn* → Zn(g)", "times": "4", "rev-vdW-DF2": [1.39, 1.39, -0.8, 1.7, 3.4], "r²SCAN+rVV10": [1.75, 1.75, -4.6, -1.5, 0.8], "optB88-vdW": [1.36, 1.36, -0.4, 2.0, 3.7], "RPBE": [0.95, 0.95, 3.9, 5.6, 6.8], "log10_prefactor": 14.0}]}]}, "competing_reactions": {"fastest_steps_of_each_reactant_and_ligand": {"Co(acac)2*": [{"step": "Co(acac)2* → Co(CH3C(O)CHC(CH2)O)(acac)* + H*", "values": "as above"}, {"step": "Co(acac)2* → Co(acac)* + acac*", "note": "Its top isn't a converged saddle, but is held where a learned potential's was.", "rev-vdW-DF2": [0.16, 0.1, 2.2, 3.7], "r²SCAN+rVV10": [-0.04, 0.97, 2.6, 4.3, 5.5], "optB88-vdW": [0.28, 1.38, -1.8, 0.7, 2.4], "RPBE": [0.0, 1.44, -2.4, 0.2, 2.0], "log10_prefactor": 12.8}, {"step": "Co(acac)2* + H* → Co(acac)* + Hacac*", "note": "Its top isn't a converged saddle, but is held where a learned potential's was.", "rev-vdW-DF2": [0.85, -3.3, -0.1, 2.2], "r²SCAN+rVV10": [0.94, 1.54, -2.3, 0.8, 2.9], "optB88-vdW": [0.96, 1.66, -3.6, -0.4, 1.9], "RPBE": [0.6, 1.37, -0.5, 2.2, 4.1], "log10_prefactor": 14.3}, {"step": "Co(acac)2* → Co(acac)2(g)", "rev-vdW-DF2": [2.58, 2.58, -6.7, -1.8, 1.6], "r²SCAN+rVV10": [2.63, 2.63, -7.2, -2.3, 1.2], "optB88-vdW": [2.51, 2.51, -6.0, -1.3, 2.0], "RPBE": [-1.26, 0.0, 13.0, 13.1, 13.1], "log10_prefactor": 20.8}], "acac*": [{"step": "acac* → CH3C(O)CHC(CH2)O* + H*", "rev-vdW-DF2": [-0.12, 0.85, 5.8, 7.1, 8.1], "r²SCAN+rVV10": [-0.06, 0.93, 4.9, 6.4, 7.5], "optB88-vdW": [0.0, 0.94, 4.8, 6.3, 7.4], "RPBE": [0.15, 1.02, 3.9, 5.6, 6.8], "bonds_at_the_saddle": "C–H 1.54 Å", "log10_prefactor": 14.6}], "C2H5*": [{"step": "C2H5* → C2H4* + H*", "values": "as above"}, {"step": "C2H5* → CH3CH* + H*", "rev-vdW-DF2": [-0.19, 0.42, 9.7, 10.4, 10.8], "r²SCAN+rVV10": [0.13, 0.72, 6.6, 7.8, 8.6], "optB88-vdW": [-0.16, 0.45, 9.5, 10.1, 10.6], "RPBE": [-0.16, 0.45, 9.5, 10.2, 10.7], "bonds_at_the_saddle": "C–H 1.62 Å", "log10_prefactor": 14.1}, {"step": "C2H5* → CH2* + CH3*", "rev-vdW-DF2": [0.04, 1.04, 3.1, 4.9, 6.2], "r²SCAN+rVV10": [0.28, 1.31, 0.2, 2.5, 4.2], "optB88-vdW": [0.09, 1.03, 3.2, 5.0, 6.3], "RPBE": [0.23, 1.11, 2.3, 4.3, 5.7], "bonds_at_the_saddle": "C–C 2.05 Å", "log10_prefactor": 14.0}]}, "the_precursor_alone": {"about": "One dose and purge of the precursor on the clean face at 400 °C, in rev-vdW-DF2's simulation.", "gases_given_off_less_taken_up_per_nm2": {"H2(g)": 16, "CO(g)": 9.0, "Co(acac)2(g)": -2.3, "CO2(g)": 0.14}, "left_on_each_nm2": {"C*": 14}, "one_of_its_routes": "Co(acac)2(g) → Co(s) + 4 CO(g) + 7 H2(g) + 6 C*", "steps": [{"step": "Co(acac)2(g) → Co(acac)2*", "values": "as above"}, {"step": "Co(acac)2* → Co(CH3C(O)CHC(CH2)O)(acac)* + H*", "values": "as above"}, {"step": "Co(CH3C(O)CHC(CH2)O)(acac)* → Co(acac)* + CH3C(O)CHC(CH2)O*", "values": "as above"}, {"step": "Co(acac)* → Co(CH3C(O)CHC(CH2)O)* + H*", "values": "as above"}, {"step": "Co(CH3C(O)CHC(CH2)O)* → Co* + CH3C(O)CHC(CH2)O*", "values": "as above"}, {"step": "CH3C(O)CHC(CH2)O* → CH2C(O)CHC(CH2)O* + H*", "times": "2", "values": "as above"}, {"step": "CH2C(O)CHC(CH2)O* → CH2C(O)CHC(CH)O* + H*", "times": "2", "values": "as above"}, {"step": "CH2C(O)CHC(CH)O* → CH2C(O)CHC(C)O* + H*", "times": "2", "values": "as above"}, {"step": "CH2C(O)CHC(C)O* → CC(O)CHCO* + CH2*", "times": "2", "values": "as above"}, {"step": "CC(O)CHCO* → OCCHCO* + C*", "times": "2", "values": "as above"}, {"step": "OCCHCO* → CHCO* + CO*", "times": "2", "values": "as above"}, {"step": "CHCO* → CO* + CH*", "times": "2", "values": "as above"}, {"step": "CO* → CO(g)", "times": "4", "values": "as above"}, {"step": "CH2* → CH* + H*", "times": "2", "values": "as above"}, {"step": "CH* → C* + H*", "times": "4", "values": "as above"}, {"step": "2 H* → H2*, with no saddle by assumption", "times": "7", "values": "as above"}, {"step": "H2* → H2(g)", "times": "7", "values": "as above"}, {"step": "Co* → Co(s)", "values": "as above"}]}, "by_thermodynamics": {"about": "Each reactant's most favourable overall reaction by itself or with the film, whatever its rate, among the calculated solids and this network's gases, by rev-vdW-DF2's free energy at 300 °C.", "Co(acac)2": {"reaction": "Co(acac)2(g) → Co(s) + 9/2 C(s) + 2 CO2(g) + 7/2 CH4(g)", "electronic energy, and free energy at 200, 300 and 400 °C with each gas at 1 bar, in eV": {"rev-vdW-DF2": [-2.98, -6.06, -6.64, -7.2], "r²SCAN+rVV10": [-2.51, -5.58, -6.16, -6.72], "optB88-vdW": [-2.88, -5.96, -6.53, -7.1], "RPBE": [-3.25, -6.33, -6.91, -7.47]}, "agreement": "The functionals agree on the sign at 300 °C, where they differ by up to 0.75 eV, or 11% of its mean size."}, "Zn(C2H5)2": {"reaction": "2/11 Co(s) + Zn(C2H5)2(g) → 1/11 Co2Zn11(s) + 3/2 C(s) + 5/2 CH4(g)", "electronic energy, and free energy at 200, 300 and 400 °C with each gas at 1 bar, in eV": {"rev-vdW-DF2": [-2.37, -3.13, -3.27, -3.4], "r²SCAN+rVV10": [-2.57, -3.33, -3.47, -3.6], "optB88-vdW": [-2.36, -3.12, -3.26, -3.39], "RPBE": [-1.93, -2.69, -2.83, -2.96]}, "agreement": "The functionals agree on the sign at 300 °C, where they differ by up to 0.64 eV, or 20% of its mean size."}}, "decomposition_in_the_gas": {"method": "Single points in Gaussian bases in our DFT code, on PBE0-D3(BJ) structures, for the single steps that a search with the learned potential OrbMol-v2 found likeliest. Saddles have transition-state theory's rates, and bonds that break without one a ceiling, from rejoining at every collision. The rates are for 10 Pa of the vapour in 100 Pa of N2, and are forward ones alone, so less is lost where the products rejoin. Surfaces, chains and routes of several steps aren't counted, and can be far faster. Against 5 measured rates of silanes' and aluminium alkyls' eliminations at high pressure, the rates were off by a mean factor of 18.1 in ωB97M-V, 19.8 in PBE0-D3(BJ) and 86.0 in r²SCAN-D4. As free-energy barriers, in ωB97M-V, 8 differences between them of over 0.2 eV (0.68 on average) were 29% off, and 100% had the right sign. So ωB97M-V missed our pass mark (tenfold, with differences under 50% off and 85% right in sign). No transition metal's rate was checked, nor the slowing at low pressure. These rates aren't in the simulation.", "Co(acac)2": {"fastest_at_400_°C": "Co(acac)2 → Co(acac)(CH3) + CH3C(O)CHCO", "log10 of a ceiling on the calculated channels' forward rate per second at 200, 300 and 400 °C": {"ωB97M-V": [-13.3, -8.4, -4.9], "PBE0-D3(BJ)": [-13.6, -8.6, -5.1], "r²SCAN-D4": [-11.6, -6.2, -3.0], "ωB97M(2)": [-12.9, -8.0, -4.6]}}, "Zn(C2H5)2": {"fastest_at_400_°C": "Zn(C2H5)2 → Zn(C2H5) + C2H5", "doubts": ["The total lacks Zn(C2H5)2 → Zn(CH3CH) + C2H6, which has no rate but may be faster."], "log10 of a ceiling on the calculated channels' forward rate per second at 200, 300 and 400 °C": {"ωB97M-V": [-8.5, -4.7, -1.7], "PBE0-D3(BJ)": [-8.0, -4.0, -0.7], "r²SCAN-D4": [-6.4, -2.9, 0.0], "ωB97M(2)": [-8.7, -5.0, -2.1], "CCSD(T)": [-8.4, -4.7, -2.1]}}}}, "simulated_growth": {"about": "Simulated every 25 °C. Growth is the metal's atoms a nm² in the last cycle, and counts from 0.15. It's unlimited, as in chemical vapour deposition, if it's over 30 or if a dose of the precursor by itself still deposits over a quarter as much after 200 to 1,900 s of it, on the shared steps, which lack any traps or routes that this cycle's add. That deposit may then still be changing, by tenfold or more. What one reactant deposits otherwise is named at about that share, and etching is a net loss of the metal. Such rates assume an endless supply of gas. Self-limited growth needn't be saturated, since the cycle may clear the residues that stop a reactant by itself. A window is where growth is self-limited, the metal's share of the deposit is within 9 at.% of the film's, the precursor doesn't go on depositing with its residues, and no foreign solid is named. One is named only if it's favoured at the end of every dose (in unlimited growth, of the precursor's), among the elements and the incomplete set of compounds, nearly all binary, that were calculated. The face also has to hold over one atom a nm² of each of its foreign elements, even if only in whole ligands, so a solid may be favoured within a window too. Of several, the one that gains most for each of its atoms is named, though another may be more stable. Where the cycles swing, and no solid passes that test in all of them, one that passes it in over half of them is named. All four functionals put every checked deposition from a halide, a carbonyl or RuO4 too far uphill, by about half of its enthalpy's mean size, so a lack of growth, or etching, may be false even where they agree.", "doubt": "With no Hubbard U, rev-vdW-DF2 forms CoO from its elements with a static energy of -1.58 eV, 32% less in size than r²SCAN+rVV10's -2.33, so it may miss an oxide. The precursor's carbon has no sink in the model's main runs, so any that stays shuts the face, and limits the growth by assumption. A lack of deposition by the precursor alone, or a window's upper end, is therefore no sign that it's stable. In the other limit, if its carbon can also become graphite with no barrier, which may be too easy, the precursor alone first goes on depositing at 150 °C in rev-vdW-DF2. Only bare C atoms and chains become graphite, so any other fragments can jam the face, and delay that by over 100 K. Zn leaves as fast as its vapour pressure in the model allows at 50 to 200 °C in rev-vdW-DF2; 200 to 650 °C in r²SCAN+rVV10; 50 to 175 °C in optB88-vdW. That rate is an upper bound, and the pressure can be several powers of ten off, so any etching, onset or end of growth there is unsure. Each functional takes free Co(acac)2 at its own lowest spin, with 1 unpaired electron in rev-vdW-DF2, but 3 in r²SCAN+rVV10. On the face they all began from rev-vdW-DF2's spin, so one that favours another may bind it too weakly, by up to several tenths of an eV. Near or below the simulated amounts of C*, DFT's layers rebuild the face or react, so their saturation is unsure, and a real face may go on reacting.", "rev-vdW-DF2": {"outcomes": {"50 to 75 °C": "the cycles deposit an excess of the co-reactant's metal, with solid C favoured; the co-reactant by itself, from the clean face, goes on depositing its own metal", "100 °C": "the cycles deposit an excess of the co-reactant's metal, with solid C favoured", "125 to 175 °C": "the cycles deposit an excess of the co-reactant's metal, with solid C favoured; the co-reactant by itself, from the clean face, goes on depositing its own metal", "200 to 650 °C": "no growth of Co, with solid C favoured"}, "°C": [100, 150, 200, 250, 300, 350, 400], "Co in a cycle": [0, 0, 0, 0, 0, 0, 0], "Zn in a cycle": [640, 4400, 0, 0, 0, 0, 0], "Co from the precursor alone, with no sink for its carbon": [0, 0, 0, 0, 0, 0, 0], "Co from the precursor alone, if its residues can form solids, and its carbon graphite, with no barrier": [0, 0.22, 7.0, 100, 940, 5800, 26000], "atoms from Zn(C2H5)2 alone, in one dose after a long exposure of the clean face": [0, 4400, 0, 0, 0, 0, 0], "still_changing_in_the_last_cycle": "75 to 100 °C", "C left in broken ligands by its first dose": [12, 12, 14, 14, 14, 14, 14], "at_400_°C_where_the_cycles_give_no_growth": {"left_on_each_nm2": {"C*": 14}}}, "r²SCAN+rVV10": {"outcomes": {"50 to 625 °C": "the cycles deposit an excess of the co-reactant's metal, with solid C favoured; the co-reactant by itself, from the clean face, goes on depositing its own metal", "650 °C": "no growth of Co, with solid C favoured"}, "°C": [100, 150, 200, 250, 300, 350, 400], "Co in a cycle": [0, 0, 0, 0.061, 0.026, 0, 0], "Zn in a cycle": [910, 15000, 140000, 820000, 1700000, 3700000, 6800000], "Co from the precursor alone, with no sink for its carbon": [0, 0, 0, 0, 0, 0, 0], "Co from the precursor alone, if its residues can form solids, and its carbon graphite, with no barrier": [0, 0.0071, 0.5, 5.6, 33, 21, 8.0], "atoms from Zn(C2H5)2 alone, in one dose after a long exposure of the clean face": [910, 15000, 140000, 850000, 1700000, 3700000, 6800000], "C left in broken ligands by its first dose": [12, 12, 13, 12, 12, 11, 9.0]}, "optB88-vdW": {"outcomes": {"50 to 75 °C": "the cycles deposit an excess of the co-reactant's metal, with solid C favoured; the co-reactant by itself, from the clean face, goes on depositing its own metal", "100 °C": "the cycles deposit an excess of the co-reactant's metal, with solid C favoured", "125 °C": "the cycles deposit an excess of the co-reactant's metal, with solid C favoured; the co-reactant by itself, from the clean face, goes on depositing its own metal", "150 °C": "the cycles deposit an excess of the co-reactant's metal, with solid C favoured", "175 to 650 °C": "no growth of Co, with solid C favoured"}, "°C": [100, 150, 200, 250, 300, 350, 400], "Co in a cycle": [0, 0, 0, 0, 0.022, 0, 0], "Zn in a cycle": [140, 920, 0, 0, 0, 0, 0], "Co from the precursor alone, with no sink for its carbon": [0, 0, 0, 0, 0, 0, 0], "Co from the precursor alone, if its residues can form solids, and its carbon graphite, with no barrier": [0.017, 0.68, 18, 220, 1300, 1200, 58], "still_changing_in_the_last_cycle": "75 °C", "C left in broken ligands by its first dose": [11, 11, 14, 14, 13, 13, 14], "at_400_°C_where_the_cycles_give_no_growth": {"left_on_each_nm2": {"C*": 14}}}, "RPBE": {"outcomes": {"50 to 650 °C": "no growth of Co, with solid C favoured"}, "°C": [100, 150, 200, 250, 300, 350, 400], "Co in a cycle": [0, 0, 0, 0, 0, 0, 0], "Co from the precursor alone, with no sink for its carbon": [0, 0, 0, 0, 0, 0, 0], "Co from the precursor alone, if its residues can form solids, and its carbon graphite, with no barrier": [0, 0, 0, 0, 0, 0, 0], "C left in broken ligands by its first dose": [0, 0, 0, 0, 0, 0, 0], "at_400_°C_where_the_cycles_give_no_growth": {"left_on_each_nm2": {"C*": 2.9, "C2*": 2.6}}}, "rev-vdW-DF2, if every adsorbate crowds every other": {"50 to 375 °C": "no growth of Co, with solid C favoured", "400 to 425 °C": "the equations couldn't be integrated", "450 to 650 °C": "no growth of Co, with solid C favoured"}}, "one_simulated_cycle": {"about": "Cycle 3 of rev-vdW-DF2's simulation at 400 °C, on each nm². Only the largest amounts are given.", "doses": [{"dose": "Co(acac)2", "gases_given_off_less_taken_up": {}, "left_after_its_purge": {"C*": 14}}, {"dose": "Zn(C2H5)2", "gases_given_off_less_taken_up": {"C2H4(g)": 6400000, "H2(g)": 3200000, "Zn(C2H5)2(g)": -3200000, "Zn(g)": 3200000, "CH3CCH(g)": 14000, "C2H2(g)": 8200, "C2H6(g)": 2400}, "left_after_its_purge": {"C*": 14}}]}, "simulated_window_up_to_400_°C": {"rev-vdW-DF2": "none", "r²SCAN+rVV10": "none", "optB88-vdW": "none", "RPBE": "none", "agreement": "No functional has one.", "rev-vdW-DF2, if every adsorbate crowds every other": "none"}}